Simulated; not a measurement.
{"series": "SiCl2CH2CHCH2* → SiClCH2CHCH2* + Cl*, on the clean faces of conductors", "what_changes": "the face", "about": "These values are gathered from the members' own records, and the series may have further members that aren't given here. A pair of members is compared in the methods that have both. The methods disagree on it if two put it in opposite orders, each by more than any stated margin, and it's otherwise too close to tell if one is within that margin. Signs are counted likewise. A percentage is null where the mean size is within the margin. Agreement between methods doesn't show that they're right.", "quantities": [{"quantity": "the reaction's energy, in eV", "methods_and_checks": ["Plane-wave PAW DFT. rev-vdW-DF2 made the structures and vibrations, from starts that learned potentials proposed, and r²SCAN+rVV10, optB88-vdW and RPBE are single points on those structures. optB88-vdW is close kin to rev-vdW-DF2, so their agreement shows little, and RPBE has no dispersion, so it binds large fragments too weakly. A star marks what is adsorbed. Each fragment is alone in its cell on a clean face, where a film that grows is crowded and rough. Energies are electronic, with no zero-point energy unless they say so. Against 9 binding energies of H, O and small molecules on Ru, Rh and Ir, derived from measurements, the mean absolute error was 0.33 eV (29% of the mean size) in rev-vdW-DF2, 0.49 (43%) in r²SCAN+rVV10, 0.33 (29%) in optB88-vdW and 0.29 (25%) in RPBE. In rev-vdW-DF2, all of them were too strong. RPBE's error is mostly that of NH₃ and two alkanes, which it binds too weakly or not at all. In rev-vdW-DF2, 7 differences between them of over 0.2 eV (0.61 on average) were 25% off, and 100% had the right sign. So rev-vdW-DF2 missed our pass mark (0.2 eV and 25%, with differences under 50% off and 85% right in sign). Trends between faces are barely tested. No measured case had a halogen, a precursor or a large ligand, or was on Mo or a compound."], "members": [{"member": "CoSi(100)", "rev-vdW-DF2": -0.04, "r²SCAN+rVV10": -0.13, "optB88-vdW": 0.13, "RPBE": 0.2}, {"member": "CoSi₂(110)", "note": "SiClCH2CHCH2* moves an atom of the slab by 0.83 Å, so it doesn't simply lie on the face as that was cut.", "rev-vdW-DF2": 0.09, "r²SCAN+rVV10": 0.03, "optB88-vdW": 0.1, "RPBE": 0.09}, {"member": "CoSi₂(111)", "rev-vdW-DF2": 0.2, "r²SCAN+rVV10": 0.14, "optB88-vdW": 0.19, "RPBE": 0.19}, {"member": "IrSi(011)", "rev-vdW-DF2": -0.55, "r²SCAN+rVV10": -0.73, "optB88-vdW": -0.39, "RPBE": -0.42}, {"member": "MnP-type RhSi(011)", "rev-vdW-DF2": -0.41, "r²SCAN+rVV10": -0.42, "optB88-vdW": -0.43, "RPBE": -0.48}, {"member": "NiSi(010)", "rev-vdW-DF2": -0.17, "r²SCAN+rVV10": -0.17, "optB88-vdW": -0.12, "RPBE": -0.23}, {"member": "NiSi(111)", "note": "SiClCH2CHCH2* moves an atom of the slab by 1.18 Å, so it doesn't simply lie on the face as that was cut.", "rev-vdW-DF2": -0.55, "r²SCAN+rVV10": -0.68, "optB88-vdW": -0.5, "RPBE": -0.58}, {"member": "NiSi₂(111)", "rev-vdW-DF2": -0.14, "r²SCAN+rVV10": -0.16, "optB88-vdW": -0.07, "RPBE": -0.13}, {"member": "PtSi(011)", "rev-vdW-DF2": -0.49, "r²SCAN+rVV10": -0.59, "optB88-vdW": -0.5, "RPBE": -0.62}, {"member": "δ-Ni₂Si(100)", "rev-vdW-DF2": 0.02, "r²SCAN+rVV10": 0.01, "optB88-vdW": 0.12, "RPBE": 0.11}], "agreement": {"margin": 0.05, "all methods but RPBE": {"on_each_member's_sign": {"agree": 7, "disagree": 1, "too_close_to_tell": 2}, "on_each_pair's_order": {"agree": 35, "disagree": 1, "too_close_to_tell": 9}}, "all methods": {"on_each_member's_sign": {"agree": 7, "disagree": 1, "too_close_to_tell": 2}, "on_each_pair's_order": {"agree": 34, "disagree": 4, "too_close_to_tell": 7}}, "r²SCAN+rVV10 against rev-vdW-DF2": {"on_each_member's_sign": {"agree": 7, "disagree": 0, "too_close_to_tell": 3}, "on_each_pair's_order": {"agree": 40, "disagree": 0, "too_close_to_tell": 5}, "mean_difference": -0.066, "mean_absolute_difference_as_percent_of_the_mean_size": 24.8, "mean_absolute_difference_in_changes_between_members_as_percent_of_their_mean_size": 20.9}, "optB88-vdW against rev-vdW-DF2": {"on_each_member's_sign": {"agree": 8, "disagree": 0, "too_close_to_tell": 2}, "on_each_pair's_order": {"agree": 37, "disagree": 1, "too_close_to_tell": 7}, "mean_difference": 0.057, "mean_absolute_difference_as_percent_of_the_mean_size": 24.4, "mean_absolute_difference_in_changes_between_members_as_percent_of_their_mean_size": 24.3}, "RPBE against rev-vdW-DF2": {"on_each_member's_sign": {"agree": 8, "disagree": 0, "too_close_to_tell": 2}, "on_each_pair's_order": {"agree": 36, "disagree": 4, "too_close_to_tell": 5}, "mean_difference": 0.017, "mean_absolute_difference_as_percent_of_the_mean_size": 28.9, "mean_absolute_difference_in_changes_between_members_as_percent_of_their_mean_size": 37.6}}}, {"quantity": "the barrier, as the rise from the reactants to the highest of them, the top and the products, in eV", "methods_and_checks": ["Plane-wave PAW DFT. rev-vdW-DF2 made the structures and vibrations, from starts that learned potentials proposed, and r²SCAN+rVV10, optB88-vdW and RPBE are single points on those structures. optB88-vdW is close kin to rev-vdW-DF2, so their agreement shows little, and RPBE has no dispersion, so it binds large fragments too weakly. A star marks what is adsorbed. Each fragment is alone in its cell on a clean face, where a film that grows is crowded and rough. Energies are electronic, with no zero-point energy unless they say so. Against 15 barriers of small molecules on Ru, Rh, Ir and NiAl, derived from measurements (three are those of functionals that match molecular beams, one of them RPBE), the mean absolute error was 0.41 eV (46% of the mean size) in rev-vdW-DF2, 0.50 (55%) in r²SCAN+rVV10, 0.35 (39%) in optB88-vdW and 0.16 (18%) in RPBE. On average rev-vdW-DF2 put the 7 from the gas 0.56 eV (77%) too low, the 5 splittings on the surface 0.29 eV (31%) too low and the 3 recombinations 0.28 eV (22%) too high. In rev-vdW-DF2, 29 differences between them of over 0.2 eV (0.87 on average) were 58% off, and 86% had the right sign. So rev-vdW-DF2 missed our pass mark (0.2 eV and 25%, with differences under 50% off and 85% right in sign). RPBE met it. Trends between faces are barely tested. No measured case had a halogen, a precursor or a large ligand, or was on Mo or a silicide."], "members": [{"member": "CoSi(100)", "rev-vdW-DF2": 0.24, "r²SCAN+rVV10": 0.22, "optB88-vdW": 0.4, "RPBE": 0.55}, {"member": "CoSi₂(110)", "note": "SiClCH2CHCH2* moves an atom of the slab by 0.83 Å, so it doesn't simply lie on the face as that was cut.", "rev-vdW-DF2": 0.14, "r²SCAN+rVV10": 0.13, "optB88-vdW": 0.14, "RPBE": 0.17}, {"member": "CoSi₂(111)", "rev-vdW-DF2": 0.43, "r²SCAN+rVV10": 0.48, "optB88-vdW": 0.4, "RPBE": 0.44}, {"member": "IrSi(011)", "note": "In DFT a rough band between a minimum of the reactants and one of the products showed no saddle above both, so the top is the highest minimum on it.", "rev-vdW-DF2": 0.0, "r²SCAN+rVV10": 0.0, "optB88-vdW": 0.11, "RPBE": 0.18}, {"member": "MnP-type RhSi(011)", "note": "On the lowest proposed path DFT found no saddle, and its start relaxed straight to the products.", "rev-vdW-DF2": 0.04, "r²SCAN+rVV10": 0.07, "optB88-vdW": 0.04, "RPBE": 0.06}, {"member": "NiSi(010)", "rev-vdW-DF2": 0.28, "r²SCAN+rVV10": 0.37, "optB88-vdW": 0.31, "RPBE": 0.25}, {"member": "NiSi(111)", "note": "SiClCH2CHCH2* moves an atom of the slab by 1.18 Å, so it doesn't simply lie on the face as that was cut.", "rev-vdW-DF2": 0.16, "r²SCAN+rVV10": 0.12, "optB88-vdW": 0.19, "RPBE": 0.16}, {"member": "NiSi₂(111)", "rev-vdW-DF2": 0.67, "r²SCAN+rVV10": 0.71, "optB88-vdW": 0.75, "RPBE": 0.73}, {"member": "PtSi(011)", "rev-vdW-DF2": 0.11, "r²SCAN+rVV10": 0.08, "optB88-vdW": 0.11, "RPBE": 0.05}, {"member": "δ-Ni₂Si(100)", "rev-vdW-DF2": 0.29, "r²SCAN+rVV10": 0.35, "optB88-vdW": 0.29, "RPBE": 0.32}], "agreement": {"margin": 0.05, "all methods but RPBE": {"on_each_member's_sign": {"agree": 8, "disagree": 0, "too_close_to_tell": 2}, "on_each_pair's_order": {"agree": 33, "disagree": 3, "too_close_to_tell": 9}}, "all methods": {"on_each_member's_sign": {"agree": 7, "disagree": 0, "too_close_to_tell": 3}, "on_each_pair's_order": {"agree": 32, "disagree": 5, "too_close_to_tell": 8}}, "r²SCAN+rVV10 against rev-vdW-DF2": {"on_each_member's_sign": {"agree": 8, "disagree": 0, "too_close_to_tell": 2}, "on_each_pair's_order": {"agree": 36, "disagree": 0, "too_close_to_tell": 9}, "mean_difference": 0.017, "mean_absolute_difference_as_percent_of_the_mean_size": 15.7, "mean_absolute_difference_in_changes_between_members_as_percent_of_their_mean_size": 22.9}, "optB88-vdW against rev-vdW-DF2": {"on_each_member's_sign": {"agree": 8, "disagree": 0, "too_close_to_tell": 2}, "on_each_pair's_order": {"agree": 35, "disagree": 0, "too_close_to_tell": 10}, "mean_difference": 0.038, "mean_absolute_difference_as_percent_of_the_mean_size": 18.6, "mean_absolute_difference_in_changes_between_members_as_percent_of_their_mean_size": 29.5}, "RPBE against rev-vdW-DF2": {"on_each_member's_sign": {"agree": 7, "disagree": 0, "too_close_to_tell": 3}, "on_each_pair's_order": {"agree": 33, "disagree": 2, "too_close_to_tell": 10}, "mean_difference": 0.055, "mean_absolute_difference_as_percent_of_the_mean_size": 30.9, "mean_absolute_difference_in_changes_between_members_as_percent_of_their_mean_size": 50.9}}}]}